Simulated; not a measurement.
{"formula": "Ca2PtSn", "space_group": "P2_1/m", "property": "relaxed structure and formation energy", "method": {"name": "r²SCAN", "program": "our DFT code", "known_error": "On alloys and other crystals with few anions or none in our tests, it missed measured formation enthalpies by 0.05 eV per atom and volumes by 1.5% on average. Its competing phases and elements may have used any of our builds. Put on one zero, their energies agreed within 0.13 meV per atom in nine of ten, but about one magnetic run in fifty ended in another state."}, "notes": ["DFT took every step of the relaxation. No distortion of lower symmetry was looked for, except any that an order of spins or orbitals brings, so the crystal may be unstable against one.", "The values with spin–orbit coupling rest on a further run, with no atom moved. All the others leave it out. In our tests on six compounds, our DFT code and VASP differed by 0.01 eV per atom on average in the coupling's effect on the formation energy.", "The hull is built from a list of measured and predicted phases of these elements, in the same method. Most of those were relaxed by a learned potential and then loosely by DFT, which in a few left the potential's cell as it was.", "In our tests the cohesive energies of 22 transition metals missed by 0.4 eV per atom on average, and a compound carries its elements' errors in proportion.", "The states at the Fermi level are averaged over about 0.1 eV.", "A label such as Ca1 counts that element's sites, in the structure's order.", "The formation energy is relative to fcc Ca, fcc Pt and grey Sn.", "Our list of phases has no other structure of this formula, so none was compared.", "r²SCAN puts grey tin, the reference for Sn, about 0.1 eV per atom too far below white tin, the metal (against the real difference in Mehl et al., arXiv:2010.07168). So a metal's formation energy can be about 0.1 eV too high for each Sn atom, as our fit to measured intermetallics also finds, with a wide scatter. That changes its energy above the hull only where elemental Sn is a competing phase."], "caution": "Some of these results are doubtful; see the notes after them.", "values": {"formation_energy_eV_per_atom": -0.816, "energy_above_hull_meV_per_atom": 112, "cohesive_energy_eV_per_atom": 4.09, "band_gap_eV": 0.0, "states_at_fermi_level_per_eV_per_atom": 0.36, "unenhanced_sommerfeld_coefficient_mJ_per_K2_per_mol_of_atoms": 0.84, "density_g_per_cm3": 5.99, "volume_Å3_per_atom": 27.29, "magnetic_order": "none", "formation_energy_with_spin_orbit_eV_per_atom": -0.791, "band_gap_with_spin_orbit_eV": 0.0, "states_at_fermi_level_with_spin_orbit_per_eV_per_atom": 0.37, "dimensions_of_bonding": 3, "is_polar": false, "nearest_neighbours_Å": {"Pt–Sn": 2.66, "Ca–Pt": 2.92}, "neighbours": {"Ca1": "3 Pt (1 at 2.92 and 2 at 3.40 Å), 4 Sn (1 at 3.09, 1 at 3.15 and 2 at 3.36 Å) and 2 Ca at 3.60 Å", "Ca2": "4 Pt (1 at 2.99, 1 at 3.08 and 2 at 3.41 Å), 3 Sn (1 at 3.12 and 2 at 3.34 Å) and 6 Ca (2 at 3.82, 2 at 3.91 and 2 at 4.01 Å)", "Pt": "2 Sn at 2.66 Å and 7 Ca at 2.92 to 3.41 Å", "Sn": "2 Pt at 2.66 Å (126° apart) and 7 Ca at 3.09 to 3.36 Å"}, "lowest_mixture_of_other_formulas": [{"formula": "Ca2Pt2Sn", "space_group": "C2/c", "share_of_atoms": 0.625, "formation_energy_eV_per_atom": -1.026, "structure_is_by_analogy": true}, {"formula": "Ca2Sn", "space_group": "Pnma", "share_of_atoms": 0.375, "formation_energy_eV_per_atom": -0.766, "structure_is_from": "the Materials Project"}], "energy_above_that_mixture_meV_per_atom": 112, "lower_form_from_a_second_start": {"space_group": "P2_1/m", "cell": {"a": 6.253, "b": 3.97, "c": 9.021, "beta": 106.2}, "sites": [["Ca", "2e", 0.189, 0.25, 0.405], ["Ca", "2e", 0.7415, 0.25, 0.947], ["Pt", "2e", 0.1238, 0.25, 0.79], ["Sn", "2e", 0.6383, 0.25, 0.2874]]}}, "structure": {"cell": {"a": 5.637, "b": 4.75, "c": 8.399, "beta": 103.89}, "sites": [["Ca", "2e", 0.1994, 0.25, 0.4373], ["Ca", "2e", 0.7328, 0.25, 0.9192], ["Pt", "2e", 0.1746, 0.25, 0.7812], ["Sn", "2e", 0.6468, 0.25, 0.2729]], "relaxed_in": "r²SCAN", "before_relaxation": {"source": "a guess, made by putting other elements into a known structure and scaling its cell", "space_group": "P2_1/m", "cell": {"a": 5.757, "b": 4.461, "c": 8.791, "beta": 102.49}, "sites": [["Ca", "2e", 0.2108, 0.25, 0.4249], ["Ca", "2e", 0.7243, 0.25, 0.9285], ["Pt", "2e", 0.1755, 0.25, 0.7738], ["Sn", "2e", 0.6676, 0.25, 0.2751]]}}, "notes_on_the_results": {"notes": ["Started from a learned potential's guess instead, DFT relaxes the crystal into another form, with space group P2_1/m and 26.88 Å³ per atom, which is 6 meV per atom lower, and which the energy above the hull doesn't count.", "Neighbours in that form: Ca1 has 3 Pt (2 at 2.99 and 1 at 3.61 Å), 4 Sn (1 at 3.27, 1 at 3.31 and 2 at 3.34 Å) and 6 Ca (2 at 3.84, 2 at 3.87 and 2 at 3.97 Å). Ca2 has 4 Pt (2 at 3.03, 1 at 3.10 and 1 at 3.73 Å), 3 Sn (1 at 3.31 and 2 at 3.35 Å) and 8 Ca at 3.68 to 3.97 Å. Pt has 2 Sn at 2.69 Å (95° apart) and 7 Ca (5 at 2.99 to 3.10 and 2 at 3.61 to 3.73 Å). Sn has 2 Pt at 2.69 Å (95° apart) and 7 Ca at 3.27 to 3.35 Å. The shortest Pt–Pt distance is 3.97 Å and Sn–Sn 3.97 Å.", "The other values and the later notes are of the crystal, and not of that form.", "No moments survive from a start with parallel spins."]}, "run_times": {"relaxation_and_ground_state": ["The learned potential PET-MAD, first guess at the structure, which DFT may not use (8 atoms): 12 s on 4 vCPUs (AMD EPYC).", "Our DFT code, r²SCAN single point, 6 runs (8 atoms): from 10 s (144 k-points, light settings) to 20 s (144 k-points, spin-polarised, light settings) on 4 vCPUs (AMD EPYC), summing to 81 s.", "Our DFT code, r²SCAN single point, 2 runs (8 atoms): 12 s (432 k-points) and 13 s (420 k-points) on 16 vCPUs (AMD EPYC).", "Our DFT code, r²SCAN relaxation, 3 runs (8 atoms): from 16 s (420 k-points, 5 steps) to 18 s (200 k-points, 8 steps) on 16 vCPUs (AMD EPYC), summing to 51 s.", "Our DFT code, r²SCAN relaxation (8 atoms, 72 k-points, 5 steps): 15 s on 4 vCPUs (AMD EPYC).", "Our DFT code, r²SCAN single point with band energies (8 atoms, 240 k-points, bands at 276 k-points): 10 s on 16 vCPUs (AMD EPYC).", "Our DFT code, r²SCAN single point with density of states (8 atoms, 80 k-points, 640-point k-mesh for the density of states): 11 s on 16 vCPUs (AMD EPYC).", "Our DFT code, r²SCAN+SOC single point with density of states (8 atoms, 80 k-points, 640-point k-mesh for the density of states): 32 s on 16 vCPUs (AMD EPYC).", "Together these used 42 vCPU-minutes."]}}